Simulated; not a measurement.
{"formula": "Y6RuBi2", "space_group": "P-62m", "property": "a calculation that gave no result", "of": {"calculation": "the spins' linear response", "settings": {"transition": "Curie", "functional": "r2SCAN"}}, "method": {"name": "the spins' linear response, for the crystal as relaxed in r²SCAN+rVV10", "program": "dft"}, "caution": "The crystal's structure or ground state is in some doubt; see the notes after the results.", "structure": {"cell": {"a": 8.338, "c": 4.179}, "sites": [["Y", "3f", 0.3968, 0, 0], ["Y", "3g", 0.7644, 0, 0.5], ["Ru", "1a", 0, 0, 0], ["Bi", "2d", "1/3", "2/3", 0.5]], "relaxed_in": "r²SCAN+rVV10", "starting_structure": "a calculated one from the Open Quantum Materials Database"}, "ground_state": {"method": "r²SCAN+rVV10", "program": "dft", "energy_above_hull_meV_per_atom": 7, "magnetic_order": "ferromagnetic"}, "notes_on_the_results": {"notes": ["The calculation in r²SCAN gave no ordering temperature. The response couldn't be completed, as happens where a moment dies on the finer mesh or the state is unstable, so there are no values.", "The remaining notes are on the crystal's structure and ground state.", "DFT often gives a metal weak moments that the real one lacks, so this one's may not be real."]}, "run_times": {"this_calculation": ["r²SCAN single point (9 atoms, 112 k-points, spin-polarised, light settings): 21 s on 4 vCPUs (AMD EPYC).", "r²SCAN single point with exchange couplings, stopped by an error (9 atoms, 432 k-points, spin-polarised): 1.7 min on 16 vCPUs (AMD EPYC).", "Together these used 29 vCPU-minutes."]}}